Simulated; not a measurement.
{"formula": "BaY2Si2O7F2", "space_group": "P-1", "property": "point defect", "of": {"defect": "Gd on Y's site", "site": ["Y", "2i", 0.3166, 0.1948, 0.9559]}, "method": {"name": "r²SCAN supercell at one k-point, searched from several starting structures in PBEsol, corrected for its size, and set against HSE06's band edges, with the 4f electrons of Gd held in the core, as many as Gd³⁺ has, but put in the valence for a final correction to the energy", "program": "VASP 6.6.1, with our DFT code for the band edges and the permittivity, and pydefect 0.10.1 for the correction", "known_error": "This sort of defect wasn't checked systematically, but donors' levels deeper than 0.1 eV were 0.4 eV from measured ones on average, and anion vacancies' 0.6 eV; any level at which the 4f shell of Gd gains or loses an electron is missing, and so is any charge that needs one; formation energies were 0.5 eV off for Schottky and Frenkel pairs, nearly all in halides, and a like calculation of neutral oxygen vacancies was 0.8 eV off. The correction for Gd's 4f electrons hasn't been checked against measurement."}, "notes": ["An electron that might trap itself beside it wasn't sought. Only the nearest neighbours are listed, so longer bonds may be left out. HSE06 often makes so wide a gap too narrow, by a few tenths of an eV or, in the widest, by over 2 eV, so levels may lie further from one edge or both than is given, and one just inside the true gap may be missed. The edges' error also passes into the formation energies of charged states, and of those with a shallow or localised carrier.", "The remaining notes are on the crystal's structure and ground state.", "The gap in r²SCAN is typically 20 to 30% too narrow, by our tests."], "caution": "Some of these results are doubtful; see the notes after them.", "structure": {"cell": {"a": 5.168, "b": 6.842, "c": 11.744, "alpha": 92.96, "beta": 102.14, "gamma": 111.48}, "sites": [["Ba", "2i", 0.094, 0.3803, 0.2497], ["Y", "2i", 0.1729, 0.2017, 0.624], ["Y", "2i", 0.3166, 0.1948, 0.9559], ["Si", "2i", 0.2722, 0.9321, 0.218], ["Si", "2i", 0.372, 0.7516, 0.5656], ["O", "2i", 0.0215, 0.2737, 0.7909], ["O", "2i", 0.1272, 0.8534, 0.5558], ["O", "2i", 0.1722, 0.0587, 0.1168], ["O", "2i", 0.2942, 0.554, 0.6399], ["O", "2i", 0.3171, 0.0689, 0.3476], ["O", "2i", 0.4253, 0.7027, 0.4395], ["O", "2i", 0.448, 0.1183, 0.7846], ["F", "2i", 0.2862, 0.8261, 0.9457], ["F", "2i", 0.346, 0.4817, 0.0705]], "relaxed_in": "r²SCAN", "starting_structure": "a measured one from the Crystallography Open Database"}, "values": {"host_band_gap_eV": 6.93, "stable_charges": [0], "transition_levels": [], "formation_energy_with_fermi_level_at_valence_band_top_eV": {"0": -0.04}, "formation_energy_with_fermi_level_in_mid_gap_eV": -0.04, "growth_for_these_energies": {"favours_the_defect": "most", "chemical_potentials_from_elements_at_0_K_eV": {"Gd": -2.65, "Y": -3.06}, "in_equilibrium_with": ["solid Ba₄Y₃F₁₇ from the Materials Project", "solid Gd₂Si₂O₇ from the Materials Project", "solid Gd₂SiO₅ from the Materials Project", "solid Ba₂Gd₂Si₄O₁₃ from the Materials Project"]}}, "ground_state": {"method": "r²SCAN", "program": "our DFT code", "energy_above_hull_meV_per_atom": 0, "magnetic_order": "none"}, "notes_on_the_results": {"notes": ["Charges from +2 to −2 were calculated, in a supercell of 84 atoms whose images lie 10.0 Å apart. There, at one mean-value k-point, away from Γ, VASP relaxed 16 defect structures with PBEsol, and then, with r²SCAN, the best at each charge that the defect held. A relaxation stops, often at its first step in the second functional, once it is predicted to gain under 4 meV more in the first or 8 meV in the second, and that gain is counted. One that runs out of steps may have up to 50 meV left. The size correction (after Kumagai and Oba) uses a static permittivity of 9.1 to 10.8 by axis. Of two sites it is on the one that is lowest at a charge of 0, by 0.07 eV in PBEsol. Its other charges were started only there, and on another site its levels may differ.", "Aligned by the mean electrostatic potential, HSE06's valence-band top lies 0.81 eV below r²SCAN's, and its conduction-band bottom 0.28 eV above r²SCAN's, whose gap is 5.84 eV with the supercell's settings. Unless it is said below, a deep level stays put while those edges move, so its depth changes by that edge's shift.", "At a charge of 0, it has 4 F at 2.22 to 2.47 Å and 4 O at 2.30 to 2.44 Å, where Y had 4 F at 2.19 to 2.47 Å and 4 O at 2.29 to 2.42 Å. At a charge of +1 the defect has the localised hole. 75% of its orbital is on one O, with 7% on another O nearby. The first O's bond to Si, of 1.60 Å, lengthens by 0.07 Å, its bond to Y, of 2.24 Å, lengthens by 0.19 Å, and its bond to Ba, of 2.81 Å, lengthens by 0.13 Å.", "The following capture's numbers are only for information, and aren't settled, since the energy of one of its two charges isn't. At a charge of +1 the defect can capture an electron from the conduction-band bottom, which frees 5.96 eV. The atoms then move, by 2.8 amu^½ Å in mass-weighted distance, and give 1.24 eV to phonons, so the emission peaks at 4.72 eV. Of that relaxation, 0.37 eV is the correction for the cell's size, mostly for the ions' polarisation beyond it. The motion and its forces are only those within the cell. By the forces that set off that motion, the phonons' mean energy is 72 meV, and so the Huang–Rhys factor is 17. That makes the band 0.70 eV wide at half its height in the cold, and 0.75 eV at 300 K. The two states' parabolas cross 4.5 eV up, which is the classical barrier to capture without light. Any error in HSE06's gap passes into these energies.", "The 4f electrons of Gd are held in the core, so any band edge, level or trapping that they would bring is left out. But the competing phases have those electrons in the valence. So VASP repeated the finished supercell that way at a charge of 0, with the atoms held and seven more unpaired electrons, and likewise the ferromagnetic metal. That moved the formation energy by +0.40 eV at 0, which the energies here include. The change at 0 is taken to hold at a charge of +1 too, where Gd's own state is much the same.", "A hole traps itself beside it by 0.97 eV, and in the perfect crystal by 0.94 eV, so the defect hardly binds it, and the energy and levels at a charge of +1 aren't counted.", "These numbers aren't settled, and are only for information. With the Fermi level at the valence-band top, the formation energy came out at −1.01 eV at a charge of +1. A localised carrier's energy is from an orbital of the distorted cell without it, and moves with its band edge from r²SCAN to HSE06. Counted from the valence-band top, the runs put the level (+1/0) at 0.97 eV.", "F₂ and O₂ are taken as no richer than at 1000 K and 1 bar, and all else is at 0 K. When neutral it costs about nothing, so it mixes freely with the host."]}, "run_times": {"this_property": ["Our DFT code, r²SCAN single point (28 atoms, 30 k-points): 21 s on 4 vCPUs (Intel Xeon Platinum 8488C).", "Our DFT code, HSE06 single point with band energies (28 atoms, 18 k-points, bands at 1 k-point): 2.9 min on 16 vCPUs (AMD EPYC).", "Our DFT code, r²SCAN single point with band energies (28 atoms, 72 k-points, bands at 4 k-points): 14 s on 16 vCPUs (AMD EPYC).", "Our DFT code, r²SCAN DFPT Γ-point phonons, permittivity and Born charges with their ground state (28 atoms, 30 k-points, further k-points of its own for the field's response): 90 s on 16 vCPUs (AMD EPYC).", "pydefect, finite-size charge corrections, 18 runs: 2 to 3 s each on 4 vCPUs, summing to 42 s.", "Its runs, timed or not, include those on the perfect crystal, and any on an element, but not those behind its hull of competing phases."]}}